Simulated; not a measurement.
{"formula": "Ba2In2O5", "space_group": "C2/c", "property": "surface energy and band edges", "of": {"face": "(0 0 1)", "terminations": ["half a plane of BaO2, with In at 1.32 Å beneath it as cut", "half a plane of BaO2, with In at 1.32 Å beneath it as cut"]}, "method": {"name": "r²SCAN on a slab, with HSE06 for the band edges that are marked so", "program": "dft", "known_error": "In our tests on ten faces, ionisation energies were on average 0.4 eV off in HSE06 and 0.8 in r²SCAN, and up to 1.1 and 1.7 too low (MgO), and seven faces' affinities 0.3 and 0.4 eV off on average, and up to 0.9 and 1.2; the surface energy is untested."}, "notes": ["The cut leaves half of one plane on each side, and a face that ends in a whole plane can have very different values.", "The cut breaks 19.2 Ba–O (2.65 to 3.00 Å) and 6.4 In–O (2.10 to 2.18 Å) bonds per nm², for the two new faces together.", "The slab's two sides end in the same planes, but their atoms may lie differently, so its energy and stress are their means, and any pair of numbers has one for each.", "The slab is bare and stoichiometric. A learned potential (PET-OMat) chose its cut and starting positions, from which r²SCAN relaxed it, with its middle held. A reconstruction may have been missed.", "The remaining notes are on the crystal's structure and ground state.", "The gap of an oxide of Zn, Cd, In or tetravalent Sn in r²SCAN is often half the real one."], "caution": "Some of these results are doubtful; see the notes after them.", "values": {"mean_surface_energy_J_per_m2": 0.9, "ionisation_energy_eV": [5.22, 4.68], "electron_affinity_eV": [3.9, 3.36], "ionisation_energy_hse06_eV": [5.78, 5.21], "electron_affinity_hse06_eV": [3.71, 3.14], "mean_tensile_surface_stress_averaged_over_directions_N_per_m": 0.0, "outer_atoms_move_out_from_slab_middle_A": [{"Ba": 0.31, "O": {"least": -0.35, "greatest": 0.53}}, {"Ba": 0.17, "O": {"least": -0.17, "greatest": -0.03}}]}, "structure": {"cell": {"a": 10.415, "b": 5.986, "c": 10.404, "beta": 113.13}, "sites": [["Ba", "4c", 0.25, 0.25, 0], ["Ba", "4e", 0, 0.2306, 0.25], ["In", "8f", 0.1385, 0.2297, 0.6383], ["O", "4a", 0, 0, 0], ["O", "4d", 0.25, 0.25, 0.5], ["O", "4e", 0, 0.7479, 0.25], ["O", "8f", 0.2011, 0.445, 0.2052]], "relaxed_in": "r²SCAN", "starting_structure": "a calculated one from the Materials Project", "slab": {"atoms": 108, "thickness_A": 28.7, "surface_cell": {"a": 6.01, "b": 10.38, "gamma": 89.8}}}, "ground_state": {"method": "r²SCAN", "program": "dft", "energy_above_hull_meV_per_atom": 34, "magnetic_order": "none"}, "notes_on_the_results": {"notes": ["Relaxing forms new In–O bonds of 1.97 Å in place of severed ones.", "It moves O atoms by up to 2.8 Å, so the values are of a face that has rearranged, and may no longer end as it was cut.", "The remaining notes are on the crystal's structure and ground state.", "Another structure of this formula, one from the Materials Project in space group Ima2, lies 33 meV per atom below the crystal."]}, "run_times": {"this_property": ["The learned potential PET-OMat, first guess at the structure, which DFT may not use (18 atoms): 6 s on 4 vCPUs (AMD EPYC).", "The learned potential PET-OMat, screening and relaxations of candidate slabs, 3 runs (at most 128 atoms): from 2.0 min (1 face) to 9.4 min (15 faces) on 16 vCPUs (Intel Xeon), summing to 14 min.", "r²SCAN single point, 20 runs: from 8 s (36 atoms, 20 k-points) to 13 min (108 atoms, 30 k-points, cell with vacuum) on 16 vCPUs, summing to 40 min.", "r²SCAN single point, 2 runs (18 atoms): 23 s (40 k-points) and 27 s (48 k-points) on 4 vCPUs (Intel Xeon).", "r²SCAN relaxation in a fixed cell, 7 runs (cell with vacuum): from 40 s (54 atoms, 6 k-points, 5 steps) to 2.8 min (108 atoms, 6 k-points, 9 steps) on 16 vCPUs, summing to 13 min.", "r²SCAN single point with band energies, 3 runs (cell with vacuum): from 73 s (90 atoms, 8 k-points, bands at 18 k-points) to 14 min (108 atoms, 30 k-points, bands at 14 k-points) on 16 vCPUs, summing to 21 min.", "r²SCAN single point with band energies, 2 runs (18 atoms, bands at 1 k-point): 13 s (24 k-points) and 21 s (64 k-points) on 4 vCPUs (Intel Xeon).", "HSE06 single point, 4 runs: from 14 s (18 atoms, 64 k-points) to 5.0 min (72 atoms, 4 k-points, cell with vacuum) on 16 vCPUs, summing to 10 min.", "Together these used 26 vCPU-hours.", "These runs were for 4 cuts of its faces together."]}}